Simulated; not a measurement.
{"material": "amorphous Al₇₈Si₁₇Sr₅ oxide", "nominal_atomic_percent": {"Al": 30.47, "O": 60.94, "Si": 6.64, "Sr": 1.95}, "how_its_cells_were_made": "The learned potential PET-MAD-S 1.6 cooled 6 melts of about 98 atoms (starting temperature 3100 to 3600 K) at 67 to 80 K/ps, with its pressure corrected to DFT's, to 45% of their starting temperature, and then to 300 K in a few ps. VASP, in r²SCAN+rVV10 without spin, then relaxed each glass's atoms and volume at 0 K. Springs kept the hot anions from pairing. So fast a quench leaves more disorder than a real glass has, and the composition may really crystallise or unmix.", "cell": "Number 4 of 6. One cell's values scatter about the glass's.", "atoms_in_the_cell": {"Al": 30, "O": 59, "Si": 6, "Sr": 2}, "structure": {"method": "A learned potential's quench, last relaxed in r²SCAN+rVV10 by our DFT code.", "cubic_cell_side_angstrom": 10.37, "positions_angstrom": {"Al": [[4.14, 2.42, 7.53], [5.53, 1.98, 3.15], [1.96, 4.61, 7.29], [7.85, 2.03, 4.89], [6.96, 6.69, 2.7], [10.25, 4.0, 0.38], [6.67, 4.46, 5.01], [3.4, 8.4, 5.37], [9.87, 0.67, 3.22], [5.52, 0.35, 6.6], [7.82, 5.85, 7.61], [9.45, 6.92, 1.49], [6.27, 9.43, 4.24], [0.58, 7.72, 6.68], [4.42, 1.95, 0.15], [8.55, 7.21, 4.79], [8.29, 10.08, 6.34], [4.7, 5.69, 6.36], [0.01, 2.09, 7.86], [9.29, 8.46, 8.81], [6.97, 0.19, 9.47], [10.17, 4.83, 5.84], [7.48, 2.66, 7.54], [3.5, 3.32, 4.84], [6.79, 7.36, 10.11], [5.69, 9.52, 1.47], [2.55, 10.01, 7.8], [1.11, 6.42, 9.68], [3.52, 4.8, 9.41], [1.38, 1.35, 10.03]], "O": [[0.68, 0.1, 0.59], [5.61, 5.44, 2.43], [4.04, 8.86, 1.22], [8.59, 3.6, 0.78], [5.8, 2.24, 7.07], [8.05, 4.25, 8.49], [4.08, 3.06, 9.15], [7.24, 2.12, 9.32], [4.04, 1.9, 4.04], [5.82, 0.29, 2.85], [9.6, 8.35, 0.38], [6.85, 9.04, 0.2], [3.26, 9.12, 9.07], [3.81, 4.81, 0.74], [3.88, 0.69, 7.3], [4.89, 4.35, 5.14], [1.19, 5.9, 6.36], [7.62, 6.52, 1.02], [7.29, 5.94, 4.31], [8.99, 6.11, 6.32], [6.23, 4.45, 10.29], [5.06, 7.16, 9.79], [0.43, 7.48, 8.48], [10.1, 4.22, 4.21], [7.65, 8.71, 5.22], [6.08, 8.25, 2.87], [8.68, 7.38, 3.02], [2.1, 8.81, 6.56], [2.82, 1.56, 0.56], [0.01, 7.73, 4.94], [1.34, 0.88, 8.25], [4.82, 9.48, 5.38], [6.77, 0.65, 5.33], [3.69, 5.34, 7.73], [0.74, 7.04, 2.41], [6.36, 5.54, 6.78], [6.84, 2.95, 3.79], [0.21, 2.64, 9.6], [9.11, 0.84, 4.75], [2.92, 3.2, 6.52], [2.3, 4.11, 3.88], [0.76, 1.91, 3.27], [4.01, 6.83, 5.32], [2.54, 7.01, 0.08], [1.74, 4.84, 9.09], [9.53, 9.02, 7.11], [0.38, 3.59, 7.0], [10.13, 5.77, 0.22], [2.43, 8.36, 3.89], [0.92, 3.97, 1.74], [8.82, 10.21, 9.51], [7.9, 7.23, 8.71], [0.45, 9.62, 3.15], [6.78, 10.1, 7.73], [5.48, 0.6, 0.08], [8.79, 0.37, 1.84], [7.88, 3.47, 5.95], [8.83, 1.47, 7.25], [5.18, 2.83, 1.59]], "Si": [[9.52, 9.98, 0.62], [0.82, 8.14, 3.58], [5.29, 4.45, 1.25], [7.57, 3.59, 9.96], [0.88, 3.55, 3.28], [3.74, 8.08, 10.17]], "Sr": [[3.15, 6.26, 2.7], [2.64, 0.25, 2.59]]}}, "density": {"method": "The volume that VASP's r²SCAN+rVV10 gave after the learned potential's quench.", "known_error": "It was 4% from the measured density (root mean square) in 45 oxide glasses and dense films.", "g_per_cm3": 3.12}, "thermal_conductivity": {"method": "Calculated by the harmonic theory of Allen and Feldman, in r²SCAN+rVV10 without spin, by our plane-wave PAW DFT code. That relaxed the cell's atoms again at its volume, to 0.003 eV/Å, and found its force constants by perturbation theory, at 500 eV and Γ. They were interpolated to 4×4×4 wavevectors, with the long-ranged forces of the Born charges. A mode's diffusivity sums its couplings to the others by the heat flux, and we gave that sum's delta function a Gaussian's standard deviation of 1.5 meV, which is four spacings of the lower half of the modes. The modes have Bose–Einstein statistics, and the structure is frozen at every temperature. Anharmonicity, the long free paths of sound waves, any electrons' heat and a film's interfaces are left out.", "known_error": "It usually reads low, and it failed its check on films. For about 55 bulk oxide glasses at room temperature, it gave a median 0.8 of the measured value, and 0.65 to 1.1 for eight in ten. About a quarter of those were measured as diffusivities, which we multiplied by our own heat capacities. For 19 oxide and nitride films the median was 0.8 too, but that range was 0.5 to 1.6, and it predicted the changes between one laboratory's films no better than assuming none. In–Zn and In–Ga–Zn oxides read 0.45 to 0.75, and no oxide of Hf or Zr could be checked. Other temperatures are nearly unchecked, and the cold values can be much lower still, as Si₃N₄'s was at 100 K.", "at_300_k_w_per_m_k": 1.3, "along_x_y_and_z_at_300_k_w_per_m_k": [1.28, 1.25, 1.38], "by_temperature_w_per_m_k": {"100 K": 0.513, "150 K": 0.803, "200 K": 1.02, "250 K": 1.19, "300 K": 1.3, "400 K": 1.46, "500 K": 1.55, "600 K": 1.6}}, "dielectric_response": {"method": "Perturbation theory in r²SCAN+rVV10 by our DFT code, on a shifted 2×2×2 mesh, with the ions' part from the harmonic modes at Γ. One soft mode can dominate that part in a cell.", "known_error": "These weren't themselves checked against measurements. In 356 oxide cells both constants were a median 2% above those of a method in VASP, whose static constant erred by about 25% against measured oxides. That one was 1.6 to 1.8 times too high for five of nine films with much La or Zr, and only 0.4 to 0.6 of the four highest measured constants, those of Nb₂O₅, SrTa₂O₆, LaLuO₃ and a bismuth borate.", "electronic_dielectric_constant": 2.71, "static_dielectric_constant": 7.31, "mean_born_charges_e": {"Al": 2.74, "O": -1.79, "Si": 3.11, "Sr": 2.5}}, "run_times": ["r²SCAN+rVV10 relaxation, perturbation theory with a field and Allen–Feldman sums in our DFT code (97 atoms): 408 s on 16 vCPUs (AMD EPYC)."]}